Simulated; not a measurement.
{"formula": "La3B2N3", "space_group": "P2/m", "property": "electric field gradients and quadrupole couplings", "method": {"name": "r²SCAN", "program": "dft", "known_error": "In our tests on 74 crystals, 83 quadrupole couplings of various elements lay typically 10% from the measured ones, and within 25% four times in five, though small ones can be far off."}, "notes": ["The gradients are for atoms at rest. Vzz is the tensor's principal value of largest size. A coupling is the size of eQVzz/h, for the isotope's tabulated quadrupole moment Q (Stone, IAEA, INDC(NDS)-0833, 2021). A site's number counts its element's sites in the structure's order."], "structure": {"cell": {"a": 3.714, "b": 3.816, "c": 9.043, "beta": 99.44}, "sites": [["La", "1a", 0, 0, 0], ["La", "2n", 0.3864, 0.5, 0.7013], ["B", "2m", 0.1414, 0, 0.4386], ["N", "1e", 0.5, 0.5, 0], ["N", "2m", 0.1081, 0, 0.2802]], "relaxed_in": "r²SCAN", "starting_structure": "a calculated one, made by putting other elements into a structure from the Materials Project or the Crystallography Open Database and relaxing it with the learned potential PET-OMat"}, "values": {"sites": {"La1": {"Vzz_1e21_V_per_m2": 4.3, "asymmetry": 0.79, "isotope": "139La", "quadrupole_coupling_size_MHz": 21.4, "highest_NQR_line_MHz": 4.28}, "La2": {"Vzz_1e21_V_per_m2": 4.12, "asymmetry": 0.48, "isotope": "139La", "quadrupole_coupling_size_MHz": 20.5, "highest_NQR_line_MHz": 4.29}, "B": {"Vzz_1e21_V_per_m2": -2.17, "asymmetry": 0.24, "Vzz_axis": "towards a neighbouring N", "isotope": "11B", "quadrupole_coupling_size_MHz": 2.13, "highest_NQR_line_MHz": 1.08}, "N1": {"Vzz_1e21_V_per_m2": 1.62, "asymmetry": 0.07, "isotope": "14N", "quadrupole_coupling_size_MHz": 0.802, "highest_NQR_line_MHz": 0.616}, "N2": {"Vzz_1e21_V_per_m2": -1.45, "asymmetry": 0.47, "isotope": "14N", "quadrupole_coupling_size_MHz": 0.716, "highest_NQR_line_MHz": 0.621}}}, "ground_state": {"method": "r²SCAN", "program": "dft", "energy_above_hull_meV_per_atom": 30, "magnetic_order": "none"}, "notes_on_the_results": {"notes": ["By Löwdin's projections, B's p orbital along the axis of Vzz holds 0.85 electrons, and the two across it 0.77 each on average. These counts move charge from anions to cations, so they compare only between sites with like neighbours, and to about 0.03 electron. In our tests an imbalance of under 0.2 electron followed the gradient poorly.", "At La1, La2, N1 and N2, a coarser mesh of k-points may change the gradient by up to a quarter, or by 0.04 × 10²¹ V/m² where it is small."]}, "run_times": {"this_property": ["r²SCAN single point with electric field gradients, 2 runs (8 atoms): 14 s (1,512 k-points) and 23 s (3,094 k-points) on 16 vCPUs (AMD EPYC).", "r²SCAN single point (8 atoms, 728 k-points): 9 s on 16 vCPUs (AMD EPYC).", "Together these used 12 vCPU-minutes."]}}